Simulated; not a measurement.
{"formula": "PbFeGe3O7(OH)2·H2O", "space_group": "P2_1/m", "property": "magnetic ground state among collinear orders", "method": {"name": "r²SCAN+U (U = 2.5 eV on Fe)", "program": "dft", "known_error": "On oxides and halides with a U in our tests, it told rightly whether a magnet has a net moment or is an antiferromagnet in 158 of 184, missed measured ordered moments by 0.3 μB on average, and gave an order to 10 of 11 that really have none. Its competing phases and elements may have used one too. Put on one zero, their energies agreed within 0.13 meV per atom in nine of ten, but about one magnetic run in fifty ended in another state."}, "notes": ["The moments are spins alone, and a site's is that within a sphere whose radius is about 0.4 of its atom's shortest bond.", "A label such as O3 counts that element's sites, in the structure's order.", "The values with spin–orbit coupling rest on a further run, with no atom moved and the spins started along c. All the others leave it out.", "In our tests on oxides, the gap in r²SCAN with a U missed measured ones by 0.5 eV on average, and was about as often too wide as too narrow.", "With spin–orbit coupling a gap in r²SCAN+U is usually too narrow, so it needn't be nearer the real one than the gap without."], "caution": "Some of these results are doubtful; see the notes after them.", "values": {"magnetic_order": "antiferromagnetic", "kind_of_order_is_decided_in_this_method": true, "net_moment_μB_per_formula_unit": 0.0, "site_moments_μB": {"Fe": [3.45, -3.45], "O3": [0.03, -0.03]}, "with_spin_orbit": {"sizes_of_spin_moments_μB": {"Fe": 3.45}}, "without_it_on_the_same_k_points": {"sizes_of_spin_moments_μB": {"Fe": 3.45}}, "list_of_orders": [{"order": "the ground state's order (spins opposed in none of the Fe–Fe pairs at 5.41 Å, all at 5.91 Å and all at 6.79 Å)", "energy_meV_per_magnetic_atom": -2.3}, {"order": "spins opposed in none of the Fe–Fe pairs at 5.41 Å, all at 5.91 Å and half at 6.79 Å", "energy_meV_per_magnetic_atom": -2.3}, {"order": "spins opposed in none of the Fe–Fe pairs at 5.41 Å, all at 5.91 Å and none at 6.79 Å", "energy_meV_per_magnetic_atom": -2.3}, {"order": "spins opposed in all of the Fe–Fe pairs at 5.41 Å, all at 5.91 Å and all at 6.79 Å", "energy_meV_per_magnetic_atom": -1.8}, {"order": "parallel spins", "energy_meV_per_magnetic_atom": 0}]}, "structure": {"cell": {"a": 5.414, "b": 13.59, "c": 5.91, "beta": 111.95}, "sites": [["Pb", "2e", 0.3234, 0.25, 0.149], ["Fe", "2a", 0, 0, 0], ["Ge", "2d", 0.5, 0, 0.5], ["Ge", "4f", 0.0023, 0.629, 0.4639], ["O", "2e", 0.0735, 0.25, 0.4739], ["O", "2e", 0.6834, 0.25, 0.9559], ["O", "4f", 0.1387, 0.1129, 0.8514], ["O", "4f", 0.1596, 0.0616, 0.3749], ["O", "4f", 0.3469, 0.6111, 0.5999], ["O", "4f", 0.3965, 0.5565, 0.1893], ["H", "4f", 0.3457, 0.6906, 0.1447], ["H", "4f", 0.4552, 0.0601, 0.867]], "relaxed_in": "r²SCAN+U (U = 2.5 eV on Fe)", "starting_structure": "a measured one from the Crystallography Open Database"}, "ground_state": {"method": "r²SCAN+U", "program": "dft", "energy_above_hull_meV_per_atom": 0}, "notes_on_the_results": {"notes": ["By their coarse meshes of k-points, the list's energies can be several meV off.", "Spins are parallel out to 5.41 Å, and opposed in all of the Fe–Fe pairs at 5.91 Å and in all at 6.35 Å.", "This is the lowest state found from 13 collinear starts. The list's distances and energies, per Fe, are from rougher runs with fewer k-points, on the structure relaxed from parallel spins. With the full k-points, and relaxed only where that promised a gain, this state lies 2.3 meV per Fe below parallel spins. Relaxing this order promised next to no gain, so its structure is the one to which the parallel start relaxed. The list leaves out further states, from −1.8 up.", "The electrons with a U may settle in several states, and this is the lowest that a search found in this cell.", "The ground state's band edges weren't searched for again with spin–orbit coupling, so its gap with that may be too wide."]}}